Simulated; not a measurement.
{"formula": "BaCeN2", "space_group": "P6_3/mmc", "property": "phonon spectrum", "method": {"name": "harmonic phonons by finite displacements in r²SCAN", "program": "The DFT code for the forces and phonopy 4.13 for the interpolation, with our own scripts for the force constants and sums", "known_error": "In our tests of r²SCAN on insulators without moments, the highest optical frequency at Γ, without any longitudinal shift, was typically 1.3% from the measured one (91 crystals) and the entropy at 298 K 1.2% (62), with nine in ten within about 6 and 4%, but one soft polar mode was 30% too low."}, "notes": ["The force constants are from frozen waves at 8 distinct wavevectors, on a superlattice that is at least 14 Å across.", "The LO–TO splitting is from Born charges and ε∞ found by perturbation theory with r²SCAN.", "The sums over the modes are given whether or not the crystal survives to each temperature, and leave out anharmonicity and thermal expansion.", "An instability between the calculated wavevectors could be missed, as could a weak one to a uniform strain.", "The Debye temperature is that of a Debye spectrum with the same mean frequency, and can lie far from the usual one, which rests on the sound waves.", "The dispersion's lines are in the reciprocal axes of the conventional cell, and run from Γ up to the wave that doubles the primitive cell. A point with * is interpolated, which is least sure for the lowest branches, and can make a real mode imaginary. At ζ = 0 the longitudinal modes have their shift for that direction."], "caution": "The crystal's structure or ground state is in some doubt; see the notes after the results.", "structure": {"cell": {"a": 3.669, "c": 12.651}, "sites": [["Ba", "2c", "1/3", "2/3", 0.25], ["Ce", "2a", 0, 0, 0], ["N", "4f", "1/3", "2/3", 0.5967]], "relaxed_in": "r²SCAN", "starting_structure": "a calculated one from the Materials Project"}, "values": {"has_imaginary_modes": false, "highest_frequency_cm-1": 493, "optical_frequencies_at_gamma_cm-1": [52, 52, 63, 63, 85, 85, 128, 132, 134, 161, 161, 186, 186, 218, 218, 232, 232, 239, 480, 482, 493], "frequencies_at_zone_boundary_cm-1": {"A": [29, 29, 29, 29, 71, 71, 79, 79, 79, 79, 172, 172, 172, 172, 176, 176, 226, 226, 226, 226, 469, 469, 490, 490], "M": [68, 74, 80, 95, 101, 109, 114, 127, 138, 146, 169, 192, 196, 205, 225, 228, 236, 258, 273, 292, 323, 336, 462, 492], "L": [74, 74, 83, 83, 112, 112, 113, 113, 144, 144, 189, 189, 200, 200, 233, 233, 251, 251, 274, 274, 322, 322, 480, 480]}, "dispersion_cm-1": {"(ζ, 0, 0)": {"ζ = 0": [0, 0, 0, 52, 52, 63, 63, 85, 87, 128, 132, 134, 161, 161, 186, 218, 218, 232, 232, 239, 470, 480, 482, 493], "ζ = 1/8*": [28, 31, 63, 66, 66, 75, 82, 90, 106, 122, 132, 137, 175, 188, 205, 219, 222, 227, 228, 252, 453, 458, 475, 490], "ζ = 1/4": [52, 55, 71, 88, 91, 92, 100, 104, 130, 142, 149, 153, 191, 198, 206, 219, 228, 235, 251, 274, 399, 404, 475, 491], "ζ = 3/8*": [66, 69, 77, 90, 99, 103, 110, 128, 136, 141, 165, 184, 193, 211, 215, 217, 239, 255, 266, 303, 327, 353, 470, 493], "ζ = 1/2": [68, 74, 80, 95, 101, 109, 114, 127, 138, 146, 169, 192, 196, 205, 225, 228, 236, 258, 273, 292, 323, 336, 462, 492]}, "(ζ, ζ, 0)": {"ζ = 0": [0, 0, 0, 52, 52, 63, 63, 85, 87, 128, 132, 134, 161, 161, 186, 218, 218, 232, 232, 239, 470, 480, 482, 493], "ζ = 1/6*": [58, 69, 81, 88, 89, 103, 110, 111, 143, 146, 151, 154, 195, 200, 222, 229, 232, 236, 263, 273, 384, 391, 471, 482], "ζ = 1/4": [79, 85, 86, 100, 104, 125, 126, 133, 140, 157, 168, 172, 195, 222, 233, 237, 241, 280, 285, 300, 310, 349, 461, 464], "ζ = 1/3*": [86, 86, 88, 117, 118, 118, 121, 142, 159, 159, 172, 172, 192, 239, 242, 242, 250, 250, 297, 297, 335, 335, 444, 461], "ζ = 1/2": [68, 74, 80, 95, 101, 109, 114, 127, 138, 146, 169, 192, 196, 205, 225, 228, 236, 258, 273, 292, 323, 336, 462, 492]}, "(0, 0, ζ)": {"ζ = 0": [0, 0, 0, 52, 52, 63, 63, 85, 85, 132, 134, 161, 161, 186, 186, 192, 218, 218, 232, 232, 464, 480, 482, 493], "ζ = 1/8*": [7, 7, 18, 49, 49, 66, 66, 85, 85, 119, 146, 162, 162, 185, 185, 191, 219, 219, 232, 232, 464, 478, 484, 493], "ζ = 1/4*": [15, 15, 36, 43, 43, 70, 70, 84, 84, 104, 158, 165, 165, 182, 182, 188, 221, 221, 230, 230, 465, 475, 486, 493], "ζ = 3/8*": [22, 22, 36, 36, 54, 75, 75, 81, 81, 88, 168, 168, 168, 177, 177, 183, 224, 224, 229, 229, 467, 472, 489, 492], "ζ = 1/2": [29, 29, 29, 29, 71, 71, 79, 79, 79, 79, 172, 172, 172, 172, 176, 176, 226, 226, 226, 226, 469, 469, 490, 490]}}, "density_of_states": {"bin_width_cm-1": 25, "percent_of_modes": [0, 1, 6, 13, 11, 10, 5, 6, 9, 11, 5, 4, 2, 3, 1, 1, 1, 1, 4, 4]}, "mean_frequency_cm-1": 204, "mean_frequency_by_element_cm-1": {"Ba": 100, "Ce": 141, "N": 288}, "debye_temperature_of_the_mean_frequency_K": 392, "widest_gap_cm-1": 0, "zero_point_energy_meV_per_atom": 38.0, "vibrational_free_energy_meV_per_atom": {"50 K": 38, "100 K": 34, "200 K": 17, "298 K": -10, "600 K": -135, "1000 K": -359}, "vibrational_entropy_J_per_K_mol_atoms": {"50 K": 3.1, "100 K": 10.1, "200 K": 22.2, "298 K": 30.8, "600 K": 47.3, "1000 K": 59.8}, "isochoric_heat_capacity_J_per_K_mol_atoms": {"50 K": 6.4, "100 K": 13.9, "200 K": 20.4, "298 K": 22.6, "600 K": 24.3, "1000 K": 24.7}, "isochoric_specific_heat_at_298_K_J_per_g_K": 0.296, "mean_on_site_force_constant_N_per_m": {"Ba": 93, "Ce": 200, "N": 77}, "rms_displacement_along_one_axis_at_298_K_Å": {"Ba": 0.088, "Ce": 0.071, "N": 0.106}, "rms_displacement_along_one_axis_at_0_K_Å": {"Ba": 0.037, "Ce": 0.032, "N": 0.069}, "rms_displacement_by_axis_at_298_K_Å": {"Ba": {"c": 0.091, "perpendicular to c": 0.086}, "Ce": {"c": 0.074, "perpendicular to c": 0.069}, "N": {"c": 0.096, "perpendicular to c": 0.11}}}, "ground_state": {"method": "r²SCAN", "program": "dft", "energy_above_hull_meV_per_atom": 0, "magnetic_order": "none"}, "notes_on_the_results": {"notes": ["The optical frequencies at Γ are without the shift of the longitudinal modes, which takes none above the highest.", "The zone's boundary is listed only where a wave doubles the cell. The softest mode there has 50% of its kinetic energy on Ce and 40% on Ba, and moves the atoms mostly perpendicular to c.", "The spectrum has no gap wider than 6 cm⁻¹.", "The remaining notes are on the crystal's structure and ground state.", "Learned potentials relaxed some other structures of this formula and put them higher, and DFT didn't calculate them, so one may still be lower.", "At its size, the gap in r²SCAN is typically 20 to 40% too narrow, by our tests, and can be under half the real one."]}, "run_times": {"this_property": ["r²SCAN single point (8 atoms, 576 k-points): 19 s on 4 vCPUs (AMD EPYC).", "r²SCAN single point, 35 runs: from 20 s (8 atoms, 576 k-points) to 97 s (32 atoms, 144 k-points) on 16 vCPUs (AMD EPYC), summing to 33 min.", "r²SCAN DFPT permittivity and Born charges with their ground state (8 atoms, 243 k-points, 400-point k-mesh for the field's response in a reduced basis, 1,024-point k-mesh for the sum of the electric susceptibility): 86 s on 16 vCPUs (AMD EPYC).", "phonopy, phonon spectrum and thermal properties from given force constants (8 atoms): 2 s on 4 vCPUs (Intel Xeon).", "phonopy, phonon density of states from given force constants (8 atoms): 2 s on 4 vCPUs (Intel Xeon).", "phonopy, phonon dispersion from given force constants (8 atoms): 2 s on 4 vCPUs (Intel Xeon).", "Together these used 9.1 vCPU-hours."]}}